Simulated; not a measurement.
{"formula": "ScCu2In", "space_group": "P6_3/mmc", "property": "electric field gradients and quadrupole couplings", "method": {"name": "r²SCAN", "program": "dft", "known_error": "In our tests on 74 crystals, 83 quadrupole couplings of various elements lay typically 10% from the measured ones, and within 25% four times in five, though small ones can be far off."}, "notes": ["The gradients are for atoms at rest. Vzz is the tensor's principal value of largest size. A coupling is the size of eQVzz/h, for the isotope's tabulated quadrupole moment Q (Stone, IAEA, INDC(NDS)-0833, 2021).", "Spin–orbit coupling is left out, which can move the gradients at and beside In. In our tests it moved some heavy elements' by next to nothing, and Bi's in Bi₂Se₃ by over half."], "caution": "Some of these results are doubtful; see the notes after them.", "values": {"sites": {"Sc": {"Vzz_1e21_V_per_m2": 3.26, "asymmetry": 0.0, "isotope": "45Sc", "quadrupole_coupling_size_MHz": 17.3, "highest_NQR_line_MHz": 3.71}, "Cu": {"Vzz_1e21_V_per_m2": -2.84, "asymmetry": 0.0, "Vzz_axis": "along c (towards a neighbouring Cu)", "isotope": "63Cu", "quadrupole_coupling_size_MHz": 15.1, "highest_NQR_line_MHz": 7.56}, "In": {"Vzz_1e21_V_per_m2": -4.74, "asymmetry": 0.0, "isotope": "115In", "quadrupole_coupling_size_MHz": 88.4, "highest_NQR_line_MHz": 14.7}}}, "structure": {"cell": {"a": 4.492, "c": 7.6}, "sites": [["Sc", "2a", 0, 0, 0], ["Cu", "4f", "1/3", "2/3", 0.597], ["In", "2c", "1/3", "2/3", 0.25]], "relaxed_in": "r²SCAN", "starting_structure": "a calculated one from the Open Quantum Materials Database"}, "ground_state": {"method": "r²SCAN", "program": "dft", "energy_above_hull_meV_per_atom": 73, "magnetic_order": "none"}, "notes_on_the_results": {"notes": ["By Löwdin's projections, Cu's d orbitals hold 9.73 electrons, and dxy + dx²−y² − (dxz + dyz)/2 − dz² is 0.00, with z along the axis of Vzz. These counts move charge from anions to cations, so they compare only between sites with like neighbours, and to about 0.03 electron. A positive imbalance makes Vzz more positive, but uneven p orbitals, which aren't counted, often outweigh it.", "At Sc and In, a coarser mesh of k-points may change the gradient by up to a quarter, or by 0.04 × 10²¹ V/m² where it is small.", "The remaining notes are on the crystal's structure and ground state.", "Another structure of this formula, a measured one (COD 1524629) in space group Fm-3m, lies 64 meV per atom below the crystal."]}, "run_times": {"this_property": ["r²SCAN single point with electric field gradients (8 atoms, 3,564 k-points): 24 s on 16 vCPUs (Intel Xeon).", "r²SCAN single point with electric field gradients (8 atoms, 1,764 k-points): 37 s on 4 vCPUs (Intel Xeon).", "r²SCAN single point (8 atoms, 847 k-points): 26 s on 4 vCPUs (Intel Xeon).", "Together these used 11 vCPU-minutes."]}}